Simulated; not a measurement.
{"formula": "Y2ZrFe9", "space_group": "R-3m", "property": "relaxed structure and formation energy", "method": {"name": "r²SCAN", "program": "dft", "known_error": "On magnetic metals in our tests, it missed measured formation enthalpies by 0.08 eV per atom and volumes by 2% on average. Its competing phases and elements may have used any of our builds. Put on one zero, their energies agreed within 0.13 meV per atom in nine of ten, but about one magnetic run in fifty ended in another state."}, "notes": ["A learned potential took the relaxation's first steps, and DFT finished it. No distortion of lower symmetry was looked for, except any that an order of spins or orbitals brings, so the crystal may be unstable against one.", "The hull is built from a list of measured and predicted phases of these elements, in the same method. Most of those were relaxed by a learned potential and then loosely by DFT, which in a few left the potential's cell as it was.", "In our tests the cohesive energies of 22 transition metals missed by 0.4 eV per atom on average, and a compound carries its elements' errors in proportion.", "The states at the Fermi level are averaged over about 0.1 eV.", "A label such as Fe1 counts that element's sites, in the structure's order.", "The formation energy is relative to hcp Y (ferromagnetic in r²SCAN, unlike the real metal; the moments lower that metal by about 40 meV per Y atom), ω-Zr (lower in r²SCAN than its usual form) and ferromagnetic bcc Fe.", "Our list of phases has no other structure of this formula, so none was compared.", "r²SCAN puts the magnetic metals Cr, Fe and Co too low in energy beside many of their compounds, so one that has been made can seem unstable, most of all where that element is among its competing phases. In our tests, the formation energies of CoSb, Co₂P, Zr₂Co, HfCo₂, FeGe, FeSi and Cr₃Si lay about 0.1 to 0.2 eV per atom above measured ones, but those of Pt's alloys with Cr or Fe (CrPt₃, FePt, FePt₃ and Fe₃Pt) lay about as far below.", "r²SCAN can give a metal moments that are too large, or that the real one lacks, and can choose the wrong order."], "structure": {"cell": {"a": 5.093, "c": 24.447}, "sites": [["Y", "6c", 0, 0, 0.1415], ["Zr", "3a", 0, 0, 0], ["Fe", "3b", 0, 0, 0.5], ["Fe", "6c", 0, 0, 0.3326], ["Fe", "18h", 0.1659, 0.8341, 0.4133]], "relaxed_in": "r²SCAN", "before_relaxation": {"source": "a calculated one from the Alexandria database", "space_group": "R-3m", "cell": {"a": 5.021, "c": 24.383}, "sites": [["Y", "6c", 0, 0, 0.1411], ["Zr", "3a", 0, 0, 0], ["Fe", "3b", 0, 0, 0.5], ["Fe", "6c", 0, 0, 0.3328], ["Fe", "18h", 0.1664, 0.8336, 0.4138]]}}, "values": {"formation_energy_eV_per_atom": 0.01, "energy_above_hull_meV_per_atom": 77, "cohesive_energy_eV_per_atom": 4.65, "band_gap_eV": 0.0, "states_at_fermi_level_per_eV_per_atom": 0.61, "unenhanced_sommerfeld_coefficient_mJ_per_K2_per_mol_of_atoms": 1.45, "density_g_per_cm3": 7.0, "volume_Å3_per_atom": 15.25, "magnetic_order": "ferrimagnetic", "kind_of_order_is_decided_in_this_method": true, "net_moment_μB_per_formula_unit": 18.91, "dimensions_of_bonding": 3, "is_polar": false, "nearest_neighbours_Å": {"Fe–Fe": 2.44, "Zr–Fe": 2.94, "Y–Fe": 2.96}, "neighbours": {"Y": "12 Fe (6 at 2.96, 3 at 3.00 and 3 at 3.11 Å), 3 Y at 3.19 Å and 1 Zr at 3.46 Å", "Zr": "18 Fe (6 at 2.94 and 12 at 3.21 Å) and 2 Y at 3.46 Å", "Fe1": "6 Fe at 2.58 Å and 6 Y at 3.00 Å [icosahedron]", "Fe2": "9 Fe (3 at 2.44, 3 at 2.46 and 3 at 2.94 Å) and 3 Zr at 2.94 Å", "Fe3": "7 Fe at 2.44 to 2.58 Å, 3 Y (2 at 2.96 and 1 at 3.11 Å) and 2 Zr at 3.21 Å [icosahedron]"}, "lowest_mixture_of_other_formulas": [{"formula": "YZr2Fe9", "space_group": "R-3m", "share_of_atoms": 0.5, "formation_energy_eV_per_atom": -0.117, "structure_is_from": "Alexandria"}, {"formula": "Y6Fe23", "space_group": "Fm-3m", "share_of_atoms": 0.473, "formation_energy_eV_per_atom": -0.017, "structure_is_from": "the Materials Project"}, {"formula": "Y", "share_of_atoms": 0.027}], "energy_above_that_mixture_meV_per_atom": 77}, "run_times": {"relaxation_and_ground_state": ["The learned potential PET-OMat, first guess at the structure, which DFT may not use (12 atoms): 9 s on 4 vCPUs (Intel Xeon).", "r²SCAN single point, 2 runs (12 atoms, spin-polarised): 22 s (64 k-points) and 46 s (256 k-points, light settings) on 4 vCPUs (AMD EPYC).", "r²SCAN relaxation, 3 runs (12 atoms, spin-polarised): from 17 s (242 k-points, 5 steps) to 32 s (242 k-points, 7 steps) on 16 vCPUs, summing to 78 s.", "r²SCAN single point, 7 runs (12 atoms, 256 k-points, light settings): from 10 s to 31 s (spin-polarised) on 4 vCPUs (AMD EPYC), summing to 2.7 min.", "r²SCAN single point, 10 runs (spin-polarised): from 12 s to 46 s (both of those: 12 atoms, 500 k-points) on 16 vCPUs, summing to 4.7 min.", "r²SCAN single point with band energies (12 atoms, 500 k-points, bands at 150 k-points, spin-polarised): 25 s on 16 vCPUs (AMD EPYC).", "Together these used 2.0 vCPU-hours."]}}